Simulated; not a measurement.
{"series": "Ti(C2H5)CpCl2* + H* → TiCpCl2* + C2H6* (Cp is cyclopentadienyl, C5H5), on the clean faces of conductors", "what_changes": "the face", "about": "These values are gathered from the members' own records, and the series may have further members that aren't given here. A pair of members is compared in the methods that have both. The methods disagree on it if two put it in opposite orders, each by more than any stated margin, and it's otherwise too close to tell if one is within that margin. Signs are counted likewise. A percentage is null where the mean size is within the margin. Agreement between methods doesn't show that they're right.", "quantities": [{"quantity": "the reaction's energy, in eV", "methods_and_checks": ["Plane-wave PAW DFT. rev-vdW-DF2 made the structures and vibrations, from starts that learned potentials proposed, and r²SCAN+rVV10, optB88-vdW and RPBE are single points on those structures. optB88-vdW is close kin to rev-vdW-DF2, so their agreement shows little, and RPBE has no dispersion, so it binds large fragments too weakly. A star marks what is adsorbed. Each fragment is alone in its cell on a clean face, where a film that grows is crowded and rough. Energies are electronic, with no zero-point energy unless they say so. Against 9 binding energies of H, O and small molecules on Ru, Rh and Ir, derived from measurements, the mean absolute error was 0.33 eV (29% of the mean size) in rev-vdW-DF2, 0.49 (43%) in r²SCAN+rVV10, 0.33 (29%) in optB88-vdW and 0.29 (25%) in RPBE. In rev-vdW-DF2, all of them were too strong. RPBE's error is mostly that of NH₃ and two alkanes, which it binds too weakly or not at all. In rev-vdW-DF2, 7 differences between them of over 0.2 eV (0.61 on average) were 25% off, and 100% had the right sign. So rev-vdW-DF2 missed our pass mark (0.2 eV and 25%, with differences under 50% off and 85% right in sign). Trends between faces are barely tested. No measured case had a halogen, a precursor or a large ligand, or was on Mo or a compound. In all 26 whole reactions that were checked against tabulated enthalpies (of metal halides, carbonyls and RuO₄), all four methods put the way from the gaseous precursor to the film too far uphill, by a mean 1.6 to 1.9 eV a molecule (47% to 57% of the mean size). Their spread doesn't show this error, and how it's shared among the steps is unknown."], "members": [{"member": "Al₃Ti(110)", "note": "Ti(C2H5)CpCl2* is 0.31 eV higher in rev-vdW-DF2 in the lowest pose found with no bond past the usual limit. TiCpCl2* has a moment in r²SCAN+rVV10 that differs from rev-vdW-DF2's by over 2 μB, so that energy may include the slab's own magnetism.", "rev-vdW-DF2": -1.17, "r²SCAN+rVV10": -1.39, "optB88-vdW": -1.18, "RPBE": -1.86}, {"member": "γ-TiAl(110)", "note": "TiCpCl2* has a moment, but r²SCAN+rVV10 would make the whole slab a magnet. So that method ran without spin, and its energy includes rev-vdW-DF2's change with spin, of -0.02 eV. TiCpCl2* has a moment in RPBE that differs from rev-vdW-DF2's by over 2 μB, so that energy may include the slab's own magnetism.", "rev-vdW-DF2": -0.76, "r²SCAN+rVV10": -0.75, "optB88-vdW": -0.77, "RPBE": -1.43}], "agreement": {"margin": 0.05, "all methods but RPBE": {"on_each_member's_sign": {"agree": 2, "disagree": 0}, "on_each_pair's_order": {"agree": 1, "disagree": 0}}, "all methods": {"on_each_member's_sign": {"agree": 2, "disagree": 0}, "on_each_pair's_order": {"agree": 1, "disagree": 0}}, "r²SCAN+rVV10 against rev-vdW-DF2": {"on_each_member's_sign": {"agree": 2, "disagree": 0}, "on_each_pair's_order": {"agree": 1, "disagree": 0}, "mean_difference": -0.105, "mean_absolute_difference_as_percent_of_the_mean_size": 11.9, "mean_absolute_difference_in_changes_between_members_as_percent_of_their_mean_size": 56.1}, "optB88-vdW against rev-vdW-DF2": {"on_each_member's_sign": {"agree": 2, "disagree": 0}, "on_each_pair's_order": {"agree": 1, "disagree": 0}, "mean_difference": -0.01, "mean_absolute_difference_as_percent_of_the_mean_size": 1.0, "mean_absolute_difference_in_changes_between_members_as_percent_of_their_mean_size": 0.0}, "RPBE against rev-vdW-DF2": {"on_each_member's_sign": {"agree": 2, "disagree": 0}, "on_each_pair's_order": {"agree": 1, "disagree": 0}, "mean_difference": -0.68, "mean_absolute_difference_as_percent_of_the_mean_size": 70.5, "mean_absolute_difference_in_changes_between_members_as_percent_of_their_mean_size": 4.9}}}, {"quantity": "the barrier, as the rise from the reactants to the highest of them, the top and the products, in eV", "methods_and_checks": ["Plane-wave PAW DFT. rev-vdW-DF2 made the structures and vibrations, from starts that learned potentials proposed, and r²SCAN+rVV10, optB88-vdW and RPBE are single points on those structures. optB88-vdW is close kin to rev-vdW-DF2, so their agreement shows little, and RPBE has no dispersion, so it binds large fragments too weakly. A star marks what is adsorbed. Each fragment is alone in its cell on a clean face, where a film that grows is crowded and rough. Energies are electronic, with no zero-point energy unless they say so. Against 15 barriers of small molecules on Ru, Rh, Ir and NiAl, derived from measurements (three are those of functionals that match molecular beams, one of them RPBE), the mean absolute error was 0.41 eV (46% of the mean size) in rev-vdW-DF2, 0.50 (55%) in r²SCAN+rVV10, 0.35 (39%) in optB88-vdW and 0.16 (18%) in RPBE. On average rev-vdW-DF2 put the 7 from the gas 0.56 eV (77%) too low, the 5 splittings on the surface 0.29 eV (31%) too low and the 3 recombinations 0.28 eV (22%) too high. In rev-vdW-DF2, 29 differences between them of over 0.2 eV (0.87 on average) were 58% off, and 86% had the right sign. So rev-vdW-DF2 missed our pass mark (0.2 eV and 25%, with differences under 50% off and 85% right in sign). RPBE met it. Trends between faces are barely tested. No measured case had a halogen, a precursor or a large ligand, or was on Mo or a silicide. In all 26 whole reactions that were checked against tabulated enthalpies (of metal halides, carbonyls and RuO₄), all four methods put the way from the gaseous precursor to the film too far uphill, by a mean 1.6 to 1.9 eV a molecule (47% to 57% of the mean size). Their spread doesn't show this error, and how it's shared among the steps is unknown."], "members": [{"member": "Al₃Ti(110)", "note": "Ti(C2H5)CpCl2* is 0.31 eV higher in rev-vdW-DF2 in the lowest pose found with no bond past the usual limit. TiCpCl2* has a moment in r²SCAN+rVV10 that differs from rev-vdW-DF2's by over 2 μB, so that energy may include the slab's own magnetism. ", "rev-vdW-DF2": 0.9, "r²SCAN+rVV10": 0.95, "optB88-vdW": 0.87, "RPBE": 0.59}, {"member": "γ-TiAl(110)", "note": "TiCpCl2* has a moment, but r²SCAN+rVV10 would make the whole slab a magnet. So that method ran without spin, and its energy includes rev-vdW-DF2's change with spin, of -0.02 eV. TiCpCl2* has a moment in RPBE that differs from rev-vdW-DF2's by over 2 μB, so that energy may include the slab's own magnetism. ", "rev-vdW-DF2": 1.36, "r²SCAN+rVV10": 1.47, "optB88-vdW": 1.33, "RPBE": 1.16}], "agreement": {"margin": 0.05, "all methods but RPBE": {"on_each_member's_sign": {"agree": 2, "disagree": 0}, "on_each_pair's_order": {"agree": 1, "disagree": 0}}, "all methods": {"on_each_member's_sign": {"agree": 2, "disagree": 0}, "on_each_pair's_order": {"agree": 1, "disagree": 0}}, "r²SCAN+rVV10 against rev-vdW-DF2": {"on_each_member's_sign": {"agree": 2, "disagree": 0}, "on_each_pair's_order": {"agree": 1, "disagree": 0}, "mean_difference": 0.08, "mean_absolute_difference_as_percent_of_the_mean_size": 7.1, "mean_absolute_difference_in_changes_between_members_as_percent_of_their_mean_size": 13.0}, "optB88-vdW against rev-vdW-DF2": {"on_each_member's_sign": {"agree": 2, "disagree": 0}, "on_each_pair's_order": {"agree": 1, "disagree": 0}, "mean_difference": -0.03, "mean_absolute_difference_as_percent_of_the_mean_size": 2.7, "mean_absolute_difference_in_changes_between_members_as_percent_of_their_mean_size": 0.0}, "RPBE against rev-vdW-DF2": {"on_each_member's_sign": {"agree": 2, "disagree": 0}, "on_each_pair's_order": {"agree": 1, "disagree": 0}, "mean_difference": -0.255, "mean_absolute_difference_as_percent_of_the_mean_size": 22.6, "mean_absolute_difference_in_changes_between_members_as_percent_of_their_mean_size": 23.9}}}]}